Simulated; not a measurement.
{"formula": "MnCrN2", "space_group": "P6_3/mmc", "property": "optical response and colour of a metal", "method": {"name": "r²SCAN", "program": "dft", "known_error": "In our tests on 21 metals, its reflectance near 633 nm missed the measured one by 4 percentage points in the median, but by 19 to 28 in copper, TiN and AuAl₂, and in an earlier test by 38 in VN."}, "notes": ["The spectrum is that of independent particles, without local fields or spin–orbit coupling. The free electrons' damping isn't calculated, but taken as 0.1 eV. The transitions between bands are smeared by 0.1 eV, and their lifetimes, which would smooth peaks and dips, are left out.", "A reflectance is a flat surface's at normal incidence, and the colour is that of its mirror reflection in daylight. They and ε are means over polarisations. The film is free-standing and has that mean ε, and the sunlight is AM1.5G. The sphere is far smaller than the wavelength, and a value for a range is a mean over photon energy.", "These are the figures of the magnetic order that is given, and can change much with that order. The plasma energy and colour can be far off if the moments are false. Its magnetic order, with its orbitals, has less symmetry than the structure, and so adds to any difference between polarisations. Domains, or warmth, would average that part out.", "The lowest plasmon is taken as the first energy at which ε₁ rises through zero with an ε₂ under 2, or under 5 if that zero is sharp. The strongest peak of energy loss can lie far higher. Over 8 eV ε₁ often grazes zero, so the plasmon can be many eV wide, and another zero could have counted. Its energy hasn't been tested against measurement.", "The remaining notes are on the crystal's structure and ground state.", "A non-collinear magnetic order, of which none was calculated, may be lower.", "r²SCAN can give a metal moments that are too large, or that the real one lacks, and can choose the wrong order."], "caution": "The crystal's structure or ground state is in some doubt; see the notes after the results.", "structure": {"cell": {"a": 2.815, "c": 10.374}, "sites": [["Mn", "2a", 0, 0, 0], ["Cr", "2b", 0, 0, 0.25], ["N", "4f", "1/3", "2/3", 0.1315]], "relaxed_in": "r²SCAN", "starting_structure": "a guess, made by putting other elements into another crystal's structure, and relaxing or resizing it with learned potentials"}, "values": {"unscreened_plasma_energy_of_free_electrons_eV": 2.33, "polarisation_of_plasmon_and_onset": "across c", "lowest_plasmon_eV": 11.48, "interband_onset_eV": null, "reflectance_percent": {"450 nm": 44, "550 nm": 43, "633 nm": 44, "650 nm": 45}, "permittivity_at_633_nm": {"ε1": 6.3, "ε2": 15}, "interband_ε2": {"0.5 eV": 27, "0.75 eV": 31, "1 eV": 25, "1.25 eV": 27, "1.5 eV": 19, "2 eV": 15, "3 eV": 13, "5 eV": 11}, "colour_CIELAB": {"L*": 72, "a*": 1, "b*": -1, "C*": 1}, "sunlight_absorbed_by_an_opaque_piece_percent": 52, "daylight_through_a_10_nm_film_percent": 29, "width_of_hyperbolic_range_eV": null, "absorption_of_a_small_sphere_in_water_um2_per_um3": {"400 to 700 nm": 13, "700 to 1350 nm": 5.3}, "mean_interband_ε2_from_800_to_2500_nm": 26}, "ground_state": {"method": "r²SCAN", "program": "dft", "energy_above_hull_meV_per_atom": 230, "magnetic_order": "antiferromagnetic"}, "notes_on_the_results": {"notes": ["The free electrons' plasma energy is 2.33 eV (2.5 across c and 2.0 along c). The plasmon is given for light polarised across c, where the crystal conducts best. That polarisation's ε₁ first rises through zero at 0.39 eV, but with an ε₂ of 37 that is too damped to count as a plasmon. The lowest zero that is sharp, or has little loss, is the plasmon at 11.48 eV.", "Up to 8 eV, the mean ε₂ of the transitions between bands has a local peak of 31 at 0.7 eV. For light polarised across c, the ε₂ of the transitions between bands is already over 1 at 0.3 eV, the lowest energy that is looked at, so no onset is given. A clear window, in which it stays under 1 just above the plasmon, is looked for only where the plasmon lies under 5 eV.", "At 633 nm, depending on the polarisation, the reflectance runs from 43 to 47%, a contrast of 5 points by the unrounded values.", "The absorption of a small sphere of it in water has no strong, clear peak between 0.5 and 5 eV, but rises to 42 μm² per μm³ by 5 eV. The sphere's plasmon needs ε₁ near −3.5 and a small ε₂.", "From 4.76 eV to 5.60 eV, ε₁ is negative for one polarisation and positive for another, and that is the widest of several such stretches. But to count as hyperbolic it has to be larger in size than ε₂ in both, and no such range is 0.05 eV wide. Within that stretch it comes nearest at 5.54 eV, where ε is 0.13 + 10i across c and −0.65 + 9.0i along c.", "The order of its spins splits polarisations that the structure makes alike, so its contrast between polarisations and any hyperbolic range may owe something to that order, and aren't given as values.", "The remaining notes are on the crystal's structure and ground state.", "Another structure of this formula, one from the Materials Project in space group Pna2_1, lies 56 meV per atom below the crystal.", "In its magnetic order, a distortion strains the crystal by up to 1.8% and shifts atoms by up to 0.03 Å, which is averaged out in the structure that is given."]}, "run_times": {"this_property": ["r²SCAN single point with independent-particle optics (16 atoms, 648 k-points, 324-point k-mesh for the optics, 171 bands, k·p interpolation between the k-points, spin-polarised): 92 s on 16 vCPUs (AMD EPYC)."]}}